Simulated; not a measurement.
{"formula": "RbNp(PO4)2", "space_group": "C2/m", "property": "orbital make-up of the electronic states", "method": {"name": "r²SCAN+U (U = 1 eV on Np), with Löwdin's projections of the states", "program": "dft", "known_error": "We haven't tested it with a U on an f shell, and without a U another choice of orbitals often changes a share by 10 to 60% of itself, and typically moves a centre by 0.1 eV, or by 0.3 for an early metal's d and 0.7 for a metal's p."}, "notes": ["The DFT code projects the states on free atoms' orbitals, made orthogonal by Löwdin's method, and our own script averages over energy, so counts and shares are approximate.", "A shell's centre is the mean energy of the middle 80% of its filled states, over all its element's atoms, and its marks are the means around their 10% and 90% points. Its count includes its share of the bonds, so a formally empty shell has one too.", "What a shell has below the lowest energy that is counted, as in the 2s bands of N, O and F, is left out, so its count can be short.", "Energies are from the valence-band top, and states are counted down to −12 eV, or −17 for Rb 4p. A shell may have gaps between its marks, so its centre is a mean and needn't be a level. Weight in a distant band can pull a mark far out, and the centre too.", "The U lowers the filled states of the shell that it acts on and raises the empty ones, so these figures depend on its size.", "In reality the 5f states of Np are much changed by spin–orbit coupling and by correlation, which are left out, so their figures are only a rough guide.", "The shares of the highest filled and the lowest empty state are means over any states that are degenerate with them. Those within 0.3 eV can differ, since a flatter band nearby can outweigh that state.", "The rest of the states lies in shells that aren't named, such as most elements' outer s, or in no orbital, as between the atoms. Most metals' empty p shells aren't projected on, so their neighbours' counts and shares take in part of that weight.", "The d shell of Np is wide enough to take in part of the neighbours' states, so its weight in the filled states can be too high.", "These states are calculated without spin–orbit coupling, which would split Rb 4p.", "The remaining notes are on the crystal's structure and ground state.", "The ground state's moments on neptunium are the spins alone, without the orbital moments that spin–orbit coupling brings. The real moments on neptunium, and their order, may be quite different, or they may vanish.", "With spin–orbit coupling a gap in r²SCAN+U is usually too narrow, so it needn't be nearer the real one than the gap without.", "r²SCAN+U can choose the wrong magnetic order, or give one to a crystal that really has none."], "caution": "The crystal's structure or ground state is in some doubt; see the notes after the results.", "structure": {"cell": {"a": 8.736, "b": 5.517, "c": 8.51, "beta": 94.64}, "sites": [["Rb", "2a", 0, 0, 0], ["Np", "2c", 0, 0, 0.5], ["P", "4i", 0.3658, 0, 0.7107], ["O", "4i", 0.2333, 0, 0.5717], ["O", "4i", 0.3087, 0, 0.8693], ["O", "8j", 0.0355, 0.2733, 0.3226]], "relaxed_in": "r²SCAN+U (U = 1 eV on Np)", "starting_structure": "a calculated one from the Alexandria database"}, "values": {"filled_shells": {"Rb 4p": {"electrons_per_atom": 6.0, "centre_eV": -7.87, "lower_mark_eV": -8.0, "upper_mark_eV": -7.7}, "Np 6d": {"electrons_per_atom": 1.5, "centre_eV": -4.32, "lower_mark_eV": -7.8, "upper_mark_eV": -1.8}, "Np 5f": {"electrons_per_atom": 3.5, "centre_eV": -1.3, "lower_mark_eV": -4.3, "upper_mark_eV": -0.1}, "P 3p": {"electrons_per_atom": 1.0, "centre_eV": -4.72, "lower_mark_eV": -6.6, "upper_mark_eV": -1.7}, "O 2p": {"electrons_per_atom": 4.9, "centre_eV": -2.63, "lower_mark_eV": -6.0, "upper_mark_eV": -0.4}}, "shares_within_0.3_eV_of_the_valence_band_top_percent": {"O 2p": 68, "Np 5f": 28, "P 3p": 1, "the rest": 2}, "shares_within_0.3_eV_of_the_conduction_band_bottom_percent": {"Np 5f": 84, "O 2p": 13, "the rest": 3}, "shares_of_the_highest_filled_state_percent": {"Np 5f": 76, "O 2p": 22, "the rest": 3}, "shares_of_the_lowest_empty_state_percent": {"Np 5f": 80, "O 2p": 11, "P 3p": 1, "the rest": 8}, "other_spins_edge_below_the_valence_band_top_eV": 0.05, "other_spins_edge_above_the_conduction_band_bottom_eV": 0.77, "top_and_bottom_have_opposite_spins": false}, "ground_state": {"method": "r²SCAN+U", "program": "dft", "energy_above_hull_meV_per_atom": 33, "magnetic_order": "ferromagnetic", "kind_of_order_is_decided_in_this_method": false}, "notes_on_the_results": {"notes": ["The highest energy at which Rb 4p holds most of the states is −7.65 eV, with no empty range between that and the next filled states.", "The remaining notes are on the crystal's structure and ground state.", "The magnetic order is undecided, since the lowest states are too close to rank with confidence.", "The electrons with a U may settle in several states, and this is the lowest that a search found in this cell."]}, "run_times": {"this_property": ["r²SCAN+U single point with density of states (12 atoms, 108 k-points, 1,008-point k-mesh for the density of states, spin-polarised): 1.8 min on 16 vCPUs (Intel Xeon)."]}}